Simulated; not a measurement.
{"series": "Capture at the (+2/+1) level of interstitial Ni, in several hosts", "what_changes": "the host", "about": "These values are gathered from the members' own records, and the series may have further members that aren't given here. A pair of members is compared in the methods that have both. The methods disagree on it if two put it in opposite orders, each by more than any stated margin, and it's otherwise too close to tell if one is within that margin. Signs are counted likewise. A percentage is null where the mean size is within the margin. Agreement between methods doesn't show that they're right.", "quantities": [{"quantity": "the level above the valence band, in eV", "methods_and_checks": ["DFT, in supercells of 120 to 224 sites, with the screened hybrid HSE06, r²SCAN with 1/ε∞ of exact exchange (DD-r²SCAN), the middle-range hybrid HISS and plain r²SCAN. Each has its own band edges and its own curves, along the line between the two charges' minima. A small v is a vacancy. HSE06's levels passed their lab check, missing 55 measured ones, mostly in Si, Ge and GaN, by 0.13 eV on average (10% of the gap), while HISS's and r²SCAN's failed it. HSE06's differences within a host missed by 0.14 eV, nearly their own mean size, its only three in oxides were about 0.4 eV too shallow, and no gate oxide or silicon nitride was checked."], "members": [{"member": "Ni_i in wurtzite GaN", "HSE06": 1.28, "DD-r²SCAN": 1.7, "HISS": 1.51}, {"member": "Ni_i in monoclinic HfO₂", "note": "Its own record has further notes.", "HSE06": 2.7, "DD-r²SCAN": 3.09, "HISS": 3.22, "r²SCAN": 2.07}, {"member": "Ni_i in α-Al₂O₃", "HSE06": 4.48, "DD-r²SCAN": 6.02, "HISS": 5.09, "r²SCAN": 3.84}], "agreement": {"margin": 0.03, "all methods": {"on_each_member's_sign": {"agree": 3, "disagree": 0}, "on_each_pair's_order": {"agree": 3, "disagree": 0}}, "DD-r²SCAN against HSE06": {"on_each_member's_sign": {"agree": 3, "disagree": 0}, "on_each_pair's_order": {"agree": 3, "disagree": 0}, "mean_difference": 0.783, "mean_absolute_difference_as_percent_of_the_mean_size": 27.8, "mean_absolute_difference_in_changes_between_members_as_percent_of_their_mean_size": 35.9}, "HISS against HSE06": {"on_each_member's_sign": {"agree": 3, "disagree": 0}, "on_each_pair's_order": {"agree": 3, "disagree": 0}, "mean_difference": 0.453, "mean_absolute_difference_as_percent_of_the_mean_size": 16.1, "mean_absolute_difference_in_changes_between_members_as_percent_of_their_mean_size": 11.9}, "r²SCAN against HSE06": {"on_each_member's_sign": {"agree": 2, "disagree": 0}, "on_each_pair's_order": {"agree": 1, "disagree": 0}, "mean_difference": -0.635, "mean_absolute_difference_as_percent_of_the_mean_size": 17.7, "mean_absolute_difference_in_changes_between_members_as_percent_of_their_mean_size": 0.6}}}, {"quantity": "the mean of the two charges' relaxation energies, in eV", "methods_and_checks": ["DFT, in supercells of 120 to 224 sites, with the screened hybrid HSE06, r²SCAN with 1/ε∞ of exact exchange (DD-r²SCAN), the middle-range hybrid HISS and plain r²SCAN. Each has its own band edges and its own curves, along the line between the two charges' minima. A small v is a vacancy. These missed their lab check: 20 in HSE06, mostly in GaN, were too large by 0.17 eV on average (53% of their mean), as an offset and not a factor, though changes within a host were good to 28%."], "members": [{"member": "Ni_i in wurtzite GaN", "HSE06": 0.93, "DD-r²SCAN": 1.04, "HISS": 0.98}, {"member": "Ni_i in monoclinic HfO₂", "note": "Its own record has further notes.", "HSE06": 1.35, "DD-r²SCAN": 1.39, "HISS": 1.47, "r²SCAN": 1.18}, {"member": "Ni_i in α-Al₂O₃", "HSE06": 1.53, "DD-r²SCAN": 1.59, "HISS": 1.61, "r²SCAN": 1.49}], "agreement": {"margin": 0.03, "all methods": {"on_each_member's_sign": {"agree": 3, "disagree": 0}, "on_each_pair's_order": {"agree": 3, "disagree": 0}}, "DD-r²SCAN against HSE06": {"on_each_member's_sign": {"agree": 3, "disagree": 0}, "on_each_pair's_order": {"agree": 3, "disagree": 0}, "mean_difference": 0.07, "mean_absolute_difference_as_percent_of_the_mean_size": 5.5, "mean_absolute_difference_in_changes_between_members_as_percent_of_their_mean_size": 11.7}, "HISS against HSE06": {"on_each_member's_sign": {"agree": 3, "disagree": 0}, "on_each_pair's_order": {"agree": 3, "disagree": 0}, "mean_difference": 0.0833, "mean_absolute_difference_as_percent_of_the_mean_size": 6.6, "mean_absolute_difference_in_changes_between_members_as_percent_of_their_mean_size": 11.7}, "r²SCAN against HSE06": {"on_each_member's_sign": {"agree": 2, "disagree": 0}, "on_each_pair's_order": {"agree": 1, "disagree": 0}, "mean_difference": -0.105, "mean_absolute_difference_as_percent_of_the_mean_size": 7.3, "mean_absolute_difference_in_changes_between_members_as_percent_of_their_mean_size": 72.2}}}, {"quantity": "the classical barrier to capturing an electron, in eV, where the level is in the gap and the curves give one under 2.5", "methods_and_checks": ["DFT, in supercells of 120 to 224 sites, with the screened hybrid HSE06, r²SCAN with 1/ε∞ of exact exchange (DD-r²SCAN), the middle-range hybrid HISS and plain r²SCAN. Each has its own band edges and its own curves, along the line between the two charges' minima. A small v is a vacancy. These missed their lab check: half of 16 in HSE06 were 0.12 to 2.3 eV where the measured activation energy is under 0.09, so a high one doesn't show that the real capture is slow."], "members": [{"member": "Ni_i in wurtzite GaN", "note": "HISS's rests on an extended curve."}, {"member": "Ni_i in monoclinic HfO₂", "note": "Its own record has further notes. r²SCAN's rests on an extended curve."}, {"member": "Ni_i in α-Al₂O₃", "note": "HSE06's, DD-r²SCAN's, HISS's and r²SCAN's rest on an extended curve."}]}, {"quantity": "the classical barrier to capturing a hole, in eV, where the level is in the gap and the curves give one under 2.5", "methods_and_checks": ["DFT, in supercells of 120 to 224 sites, with the screened hybrid HSE06, r²SCAN with 1/ε∞ of exact exchange (DD-r²SCAN), the middle-range hybrid HISS and plain r²SCAN. Each has its own band edges and its own curves, along the line between the two charges' minima. A small v is a vacancy. These missed their lab check: half of 16 in HSE06 were 0.12 to 2.3 eV where the measured activation energy is under 0.09, so a high one doesn't show that the real capture is slow."], "members": [{"member": "Ni_i in wurtzite GaN", "HSE06": 0.03, "HISS": 0.08}, {"member": "Ni_i in monoclinic HfO₂", "note": "Its own record has further notes."}, {"member": "Ni_i in α-Al₂O₃"}]}]}